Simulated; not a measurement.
{"formula": "Rh2Ge3Se3", "space_group": "R-3", "property": "point defect", "of": {"defect": "Se vacancy", "site": ["Se", "18f", 0.0242, 0.1866, 0.3338]}, "method": {"name": "r²SCAN supercell at one k-point, searched from several starting structures in PBEsol, corrected for its size, and set against HSE06's band edges", "program": "VASP 6.6.1, with our DFT code for the band edges and the permittivity, and pydefect 0.10.1 for the correction", "known_error": "Seven anion vacancies' levels were 0.6 eV from measured ones on average; formation energies were 0.5 eV off for Schottky and Frenkel pairs, nearly all in halides, and a like calculation of neutral oxygen vacancies was 0.8 eV off."}, "notes": ["This method has missed carriers that trap themselves on low-spin Co in its oxides, so it may miss one on Rh here, and a level near a band edge may in truth be deeper."], "caution": "Some of these results are doubtful; see the notes after them.", "structure": {"cell": {"a": 12.125, "c": 14.93}, "sites": [["Rh", "6c", 0, 0, 0.2469], ["Rh", "18f", 0.0011, 0.4973, 0.2491], ["Ge", "18f", 0.0106, 0.174, 0.8391], ["Ge", "18f", 0.0587, 0.6036, 0.106], ["Se", "18f", 0.0242, 0.1866, 0.3338], ["Se", "18f", 0.0509, 0.597, 0.5966]], "relaxed_in": "r²SCAN", "starting_structure": "a calculated one from the Materials Project"}, "values": {"host_band_gap_eV": 0.97, "stable_charges": [0, -1], "transition_levels": [{"charges": "0/-1", "above_valence_band_eV": 0.71, "below_conduction_band_eV": 0.26}], "formation_energy_with_fermi_level_at_valence_band_top_eV": {"+2": 2.63, "+1": 2.6, "0": 2.53, "-1": 3.24}, "formation_energy_with_fermi_level_in_mid_gap_eV": 2.53, "growth_for_these_energies": {"favours_the_defect": "most", "chemical_potentials_from_elements_at_0_K_eV": {"Se": -0.73}, "in_equilibrium_with": ["elemental Ge", "solid RhGe from the Materials Project"]}, "opposite_growth": {"chemical_potentials_from_elements_at_0_K_eV": {"Se": -0.22}, "in_equilibrium_with": ["solid GeSe₂ from the Materials Project", "solid RhSe₂ from the Materials Project"], "adds_to_formation_energy_eV": 0.5}, "unpaired_electrons": {"0": 0, "-1": 1}}, "ground_state": {"method": "r²SCAN", "program": "our DFT code", "energy_above_hull_meV_per_atom": 0, "magnetic_order": "none"}, "notes_on_the_results": {"notes": ["Charges from +2 to −4 were calculated, in a supercell of 64 atoms whose images lie 12.1 Å apart. There, at one mean-value k-point, away from Γ, VASP relaxed 24 defect structures with PBEsol, and then, with r²SCAN, the best at each charge that the defect held. A relaxation stops, often at its first step in the second functional, once it is predicted to gain under 4 meV more in the first or 8 meV in the second, and that gain is counted. One that runs out of steps may have up to 50 meV left. The size correction (after Kumagai and Oba) uses a static permittivity of 22. Of two sites it is on the one that is lowest at a charge of 0, by 0.20 eV in PBEsol. Its other charges were started only there, and on another site its levels may differ.", "Aligned by the mean electrostatic potential, HSE06's valence-band top lies 0.12 eV below r²SCAN's, and its conduction-band bottom 0.21 eV above r²SCAN's, whose gap is 0.65 eV with the supercell's settings. Unless it is said below, a deep level stays put while those edges move, so its depth changes by that edge's shift.", "No positive state was found to be stable in the gap (though the crossing (+1/0) lies only 0.07 eV inside the valence band). At a charge of −1 the electron has a wide orbital made of the band's own states, so that electron's energy is counted from the conduction-band bottom, and moves with it from r²SCAN to HSE06.", "At a charge of 0, its 2 nearest Rh (at first 2.50 to 2.55 Å away) move by under 0.05 Å on average, and its 2 nearest Ge (at first 2.52 to 2.68 Å away) move by up to 0.4 Å outwards and 0.4 Å inwards. At a charge of −1, with one unpaired electron and 53% of the atoms' spin on four Rh and one Ge, its 2 nearest Rh (at first 2.50 to 2.55 Å away) move by under 0.05 Å on average, and its 2 nearest Ge (at first 2.52 to 2.68 Å away) move by up to 0.4 Å outwards and 0.4 Å inwards.", "At a charge of +2 it or the atoms near it can rearrange, but the best such structure that was found misses being stable by 0.10 eV where it comes nearest: its 2 nearest Rh (at first 2.50 to 2.55 Å away) move about 0.05 Å outwards, and its 2 nearest Ge (at first 2.52 to 2.68 Å away) move about 0.3 Å outwards.", "The following capture's numbers are only for information, and aren't settled, since a carrier has a wide orbital, which so small a cell confines. At a charge of −1 the defect can capture a hole from the valence-band top, which frees 0.71 eV. The atoms then move, by 0.9 amu^½ Å in mass-weighted distance, and give 0.04 eV to phonons, so the emission peaks at 0.67 eV. They relax too little within the cell for the phonons' energy to be told from noise, but by a classical estimate the band is 0.11 eV wide at half its height at 300 K. As it came, that energy is 22 meV, for a Huang–Rhys factor of 2.0, which is only for information. The two states' parabolas cross 2.5 eV up, which is the classical barrier to capture without light. Any error in HSE06's gap passes into these energies.", "These further numbers aren't settled. A state at a charge of −2 isn't counted, since a carrier is too loosely held for this method to be trusted on its energy. If it is counted, then by r²SCAN's own states, at +2, +1, 0, −1, −2, −3 and −4, (−1/−2) lies 0.10 eV below the conduction-band bottom. A carrier in a wide orbital is counted from its band edge there, and moves with it from r²SCAN to HSE06. The energy of so spread an electron depends on the cell. At its one k-point, the perfect crystal's lowest empty level lies 0.07 eV above the conduction-band bottom.", "With the Fermi level at the valence-band top, the formation energy is 6.47 eV at a charge of −4. By these runs that charge is never stable, and in a larger cell the defect may not keep it.", "The remaining notes are on the crystal's structure and ground state.", "At its size, the gap in r²SCAN is typically 20 to 40% too narrow, by our tests, and can be under half the real one."]}, "run_times": {"this_property": ["Our DFT code, r²SCAN single point (32 atoms, 3×3×3 k-mesh): 26 s on 4 vCPUs (AMD EPYC).", "Our DFT code, HSE06 single point with band energies (32 atoms, 32 k-points, bands at 1 k-point): 5.1 min on 32 vCPUs (AMD EPYC).", "Our DFT code, HSE06 single point (32 atoms, 32 k-points): 3.8 min on 32 vCPUs (AMD EPYC).", "Our DFT code, r²SCAN single point with band energies (32 atoms, 32 k-points, bands at 4 k-points): 14 s on 16 vCPUs (AMD EPYC).", "Our DFT code, r²SCAN DFPT Γ-point phonons, permittivity and Born charges with their ground state (32 atoms, 54 k-points, further k-points of its own for the field's response): 10 min on 16 vCPUs (AMD EPYC).", "pydefect, finite-size charge corrections, 30 runs: 2 to 3 s each on 4 vCPUs, summing to 74 s.", "Its runs, timed or not, include those on the perfect crystal, and any on an element, but not those behind its hull of competing phases."]}}